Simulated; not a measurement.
{"formula": "LiSrBO3", "space_group": "P2_1/c", "property": "the gap in a hybrid made for molecules, with unscreened exchange at long range", "method": {"name": "a long-range corrected hybrid, starting from the crystal as relaxed in r²SCAN", "program": "dft", "settings": {"hybrid": "CAM-B3LYP"}, "run_in": "CAM-B3LYP", "as_run": ["The DFT code calculated the crystal as relaxed in r²SCAN, with no atom moved, in CAM-B3LYP, which has 19% exact exchange at short range and 65% at long range, with parameters fitted to molecules."], "in_general": "CAM-B3LYP (Yanai et al., 2004) and LC-ωPBE (Vydrov and Scuseria, 2006) lack a crystal's screening. Spin–orbit coupling and zero-point motion are left out. Allowing for those, in our tests CAM-B3LYP's gaps were 1 to 3 eV too wide in semiconductors and main-group oxides, and LC-ωPBE's 4 to 5, reaching 5 and 7 with partly filled d shells. CAM-B3LYP was within about 1 eV in alkali halides and alkaline-earth fluorides. The DFT code gives the levels and the moments. Our own scripts find the band edges, taking levels between the k-mesh's points from a like hybrid of shorter range."}, "notes": ["The DFT code calculated the crystal as relaxed in r²SCAN, with no atom moved, in CAM-B3LYP, which has 19% exact exchange at short range and 65% at long range, with parameters fitted to molecules."], "values": {"band_gap_by_CAM-B3LYP_in_eV": 9.46}, "structure": {"cell": {"a": 6.478, "b": 6.699, "c": 7.682, "beta": 122.64}, "sites": [["Li", "4e", 0.0915, 0.0918, 0.1937], ["Sr", "4e", 0.3347, 0.6238, 0.135], ["B", "4e", 0.2359, 0.135, 0.9256], ["O", "4e", 0.0582, 0.1123, 0.7168], ["O", "4e", 0.2574, 0.5098, 0.5621], ["O", "4e", 0.3851, 0.1997, 0.4924]], "relaxed_in": "r²SCAN", "starting_structure": "a measured one from the Crystallography Open Database"}, "notes_on_the_results": {"notes": ["Band gap (CAM-B3LYP): 9.46 eV, indirect, from the zone-boundary point k = (0.5, 0, 0) to Γ. The least direct gap is 9.74 eV, at a point near k = (0.02, 0, 0.06). r²SCAN's own gap is 5.16 eV, and its least direct gap is 5.41 eV. Here k is in the reciprocal axes of the conventional cell."]}, "run_times": {"this_calculation": ["CAM-B3LYP single point (24 atoms, 3×3×3 k-mesh): 24 s on 16 vCPUs (AMD EPYC).", "The DFT code, double-range-separated hybrid single point with band energies (24 atoms, 3×3×3 k-mesh, bands at 8 k-points): 1.7 min on 16 vCPUs (AMD EPYC).", "Together these used 33 vCPU-minutes."]}}